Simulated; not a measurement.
{"formula": "In8Sb", "space_group": "I4/mmm", "property": "electric field gradients and quadrupole couplings", "method": {"name": "r²SCAN", "program": "dft", "known_error": "In our tests on 74 crystals, 83 quadrupole couplings of various elements lay typically 10% from the measured ones, and within 25% four times in five, though small ones can be far off."}, "notes": ["The gradients are for atoms at rest. Vzz is the tensor's principal value of largest size. A coupling is the size of eQVzz/h, for the isotope's tabulated quadrupole moment Q (Stone, IAEA, INDC(NDS)-0833, 2021). A site's number counts its element's sites in the structure's order.", "Spin–orbit coupling is left out, which can move the gradients at and beside In and Sb. In our tests it moved some heavy elements' by next to nothing, and Bi's in Bi₂Se₃ by over half."], "caution": "Some of these results are doubtful; see the notes after them.", "values": {"sites": {"In1": {"Vzz_1e21_V_per_m2": 8.02, "asymmetry": 0.35, "isotope": "115In", "quadrupole_coupling_size_MHz": 150, "highest_NQR_line_MHz": 24.7}, "In2": {"Vzz_1e21_V_per_m2": 5.81, "asymmetry": 0.19, "isotope": "115In", "quadrupole_coupling_size_MHz": 108, "highest_NQR_line_MHz": 18.0}, "Sb": {"Vzz_1e21_V_per_m2": 5.66, "asymmetry": 0.0, "Vzz_axis": "along c", "isotope": "121Sb", "quadrupole_coupling_size_MHz": 74.3, "highest_NQR_line_MHz": 22.3}}}, "structure": {"cell": {"a": 9.422, "c": 5.456}, "sites": [["In", "8h", 0.3348, 0.3348, 0], ["In", "8i", 0.3328, 0, 0], ["Sb", "2a", 0, 0, 0]], "relaxed_in": "r²SCAN", "starting_structure": "a calculated one from the Alexandria database"}, "ground_state": {"method": "r²SCAN", "program": "dft", "energy_above_hull_meV_per_atom": 80, "magnetic_order": "none"}, "notes_on_the_results": {"notes": ["At Sb, a coarser mesh of k-points changes the gradient by 7%.", "By Löwdin's projections, Sb's p orbital along the axis of Vzz holds 1.02 electrons, and the two across it 1.05 each on average. These counts move charge from anions to cations, so they compare only between sites with like neighbours, and to about 0.03 electron. In our tests an imbalance of under 0.2 electron followed the gradient poorly.", "At In1 and In2, a coarser mesh of k-points may change the gradient by up to a quarter, or by 0.04 × 10²¹ V/m² where it is small."]}, "run_times": {"this_property": ["r²SCAN single point with electric field gradients (9 atoms, 2,048 k-points): 16 s on 16 vCPUs (Intel Xeon).", "r²SCAN single point with electric field gradients (9 atoms, 768 k-points): 28 s on 4 vCPUs (AMD EPYC).", "r²SCAN single point (9 atoms, 360 k-points): 23 s on 4 vCPUs (AMD EPYC).", "Together these used 7.7 vCPU-minutes."]}}